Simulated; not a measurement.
{"material": "KTaO₃/KSbO₃ on SrTiO₃(001)", "family": "junctions of perovskite oxides", "design": {"substrate": "SrTiO3", "face": "001", "first": "KTaO3", "second": "KSbO3"}, "junction": "KTaO₃/KSbO₃ on SrTiO₃(001)", "structure": "perovskite", "substrate": "SrTiO₃", "face": "(001)", "method": {"program": "dft", "version": "0.2.0 for most permittivities and relaxations of superlattices", "settings": "PAW at 520 eV. Each layer is relaxed in r²SCAN as a strained bulk crystal. Its band edges are those of a dielectric-dependent hybrid, which is PBE0 with its share of exact exchange set once to the inverse of the layer's electronic permittivity in r²SCAN. r²SCAN adds the shifts from a finer k-mesh and from spin–orbit coupling. The potentials at the atoms of an r²SCAN superlattice line up the two layers, whose middles are held while the interfaces relax, and the barriers are the mean of its two interfaces'."}, "check_against_measurements": {"summary": "The barrier for holes was compared with five measured junctions (Schafranek et al., 2011; Treske et al., 2015; Baniecki et al., 2017; Kim et al., 2019; Hoffmann et al., 2026), which are too few for a verdict. Two of the five are photoemission values that their authors think 0.3 and 0.4 eV too small, and two more junctions were left out since laboratories disagree. Its mean error was 0.58 eV in a value, more than the measured values' mean size of 0.34 eV, and 0.43 eV in a change between two junctions, which beats predicting no change (0.73 eV) only through one of the five. Two barriers calculated as 1.1 eV were measured as 0.16 and 0.30 eV, and one calculated as −0.54 eV as 0.15 eV. HSE06, which hadn't been chosen beforehand, did better on the same five, with 0.37 eV in a value and 0.16 eV in a change. The barrier for electrons did worse than predicting no change, with a mean error of 1.2 eV on six junctions, whose values were derived from valence offsets and gaps, or from tunnelling fits that their authors call underestimates (Kim et al., 2017 and 2019; Cho et al., 2021). Alloys and the gaps are unchecked.", "properties": {"barrier for holes": {"bar": "missed, with too few cases, an error in a change of 0.43 eV, against a bar of 0.35 and 0.73 for predicting no change, and an error in a value of 0.58 eV, against a bar of 0.17", "least_change_taken_as_resolved": "0.75 eV"}}, "failed": {"barrier for electrons": "an error in a change of 0.83 eV, against a bar of 0.13 and 0.27 for predicting no change"}}, "warnings": "An alloy is one small ordered cell, the interfaces are undoped, and the atoms don't vibrate. Whether a layer could be grown, or would relax its strain, separate or take another structure, is untested. Each bulk layer keeps a centre of inversion, so a ferroelectric is calculated unpolarised. The superlattice's free planes can polarise. In five junctions with a titanate, barring their moves in the plane changed the r²SCAN line-up by up to 0.05 eV. Relaxed in the DFT code's r²SCAN, eleven alloys' lattice constants lay from 0.1% below to 0.8% above the interpolated ones, so an alloy's strains can be out by that much. Two B cations in equal amounts are in rock-salt order, whose gap may be far from a random alloy's. The layers share an AO plane at one interface and a BO₂ plane at the other, and the barriers are the mean of the two. Those planes leave no charge even where the cations' valences differ, so any electron gas is left out.", "definitions": "The barrier for electrons is the second layer's conduction edge less the first's, and that for holes is the first's valence edge less the second's. Of the four methods, the last is the result, and the only one that the check against measurements speaks of. The substrate only sets the lattice in the plane. Strain is positive under tension, against a lattice that in an alloy is interpolated linearly between calculated ones.", "barriers_from_the_first_layer_into_the_second_eV": {"r²SCAN": {"electrons": -2.343, "holes": -0.045}, "HSE06": {"electrons": -2.723, "holes": 0.13}, "dielectric-dependent hybrid": {"electrons": -2.726, "holes": 0.164}, "that hybrid with spin–orbit coupling": {"electrons": -2.577, "holes": 0.16}}, "calculated_alignment": "staggered (type II)", "layers": [{"material": "KTaO₃", "is_an_ordered_model_of_an_alloy": false, "strains_along_the_cell_vectors_in_the_plane_percent": [-2.11, -2.11], "principal_strains_in_the_plane_percent": [-2.11, -2.11], "strain_along_the_growth_percent": 0.8, "mean_bonds_A": {"Ta–O": 1.972}, "mean_B_O_B_angles_degrees": {"in the plane": 179.8, "across the plane": 180.0}, "electronic_permittivity_r2scan": 4.86, "share_of_exact_exchange": 0.206, "orbitals_of_the_edges_r2scan": {"valence": {"O 2p": 0.999}, "conduction": {"Ta 5d": 1.0}}, "gap_eV": {"r²SCAN": 2.68, "HSE06": 3.64, "dielectric-dependent hybrid": 3.999, "that hybrid with spin–orbit coupling": 3.854}, "structure_before_relaxing_A": {"symbols": ["O", "O", "O", "O", "O", "O", "O", "O", "O", "O", "O", "O", "Ta", "Ta", "Ta", "Ta", "K", "K", "K", "K"], "cell": [[5.524, 0.0, 0.0], [0.0, 5.524, 0.0], [0.0, 0.0, 8.082705]], "positions": [[1.2429, 1.5191, -0.202078], [4.0049, 1.2429, 0.202078], [1.5191, 4.2811, -0.202078], [4.2811, 4.0049, 0.202078], [0.276186, 0.0, 2.020676], [2.485814, 2.762, 2.020676], [1.2429, 1.5191, 4.24343], [4.0049, 1.2429, 3.839274], [1.5191, 4.2811, 4.24343], [4.2811, 4.0049, 3.839274], [-0.276186, 0.0, 6.062029], [3.038186, 2.762, 6.062029], [0.0, 0.0, 0.0], [2.762, 2.762, 0.0], [0.0, 0.0, 4.041352], [2.762, 2.762, 4.041352], [2.762, 0.0, 2.020676], [0.0, 2.762, 2.020676], [2.762, 0.0, 6.062029], [0.0, 2.762, 6.062029]]}, "structure_after_relaxing_A": {"symbols": ["O", "O", "O", "O", "O", "O", "O", "O", "O", "O", "O", "O", "Ta", "Ta", "Ta", "Ta", "K", "K", "K", "K"], "cell": [[5.524, 0.0, 0.0], [0.0, 5.524, 0.0], [0.0, 0.0, 8.043456]], "positions": [[1.378832, 1.383162, 8.042561], [4.140832, 1.378838, 0.000896], [1.383168, 4.145162, 8.042561], [4.145168, 4.140838, 0.000896], [0.00083, 0.000186, 2.010864], [2.76117, 2.762186, 2.010864], [1.378832, 1.383162, 4.022624], [4.140832, 1.378838, 4.020832], [1.383168, 4.145162, 4.022624], [4.145168, 4.140838, 4.020832], [5.52317, -0.000186, 6.032592], [2.76283, 2.761814, 6.032592], [0.0, 0.0, -0.0], [2.762, 2.762, -0.0], [0.0, 0.0, 4.021728], [2.762, 2.762, 4.021728], [2.761977, -3e-06, 2.010864], [2.3e-05, 2.761997, 2.010864], [2.762023, 3e-06, 6.032592], [-2.3e-05, 2.762003, 6.032592]]}}, {"material": "KSbO₃", "is_an_ordered_model_of_an_alloy": false, "strains_along_the_cell_vectors_in_the_plane_percent": [-1.46, -1.46], "principal_strains_in_the_plane_percent": [-1.46, -1.46], "strain_along_the_growth_percent": 0.57, "mean_bonds_A": {"Sb–O": 1.968}, "mean_B_O_B_angles_degrees": {"in the plane": 174.0, "across the plane": 179.7}, "electronic_permittivity_r2scan": 4.64, "share_of_exact_exchange": 0.216, "orbitals_of_the_edges_r2scan": {"valence": {"O 2p": 1.0}, "conduction": {"O 2s": 0.139, "O 2p": 0.501, "Sb 5s": 0.352, "K 4s": 0.006}}, "gap_eV": {"r²SCAN": 0.292, "HSE06": 1.047, "dielectric-dependent hybrid": 1.437, "that hybrid with spin–orbit coupling": 1.436}, "structure_before_relaxing_A": {"symbols": ["O", "O", "O", "O", "O", "O", "O", "O", "O", "O", "O", "O", "Sb", "Sb", "Sb", "Sb", "K", "K", "K", "K"], "cell": [[5.524, 0.0, 0.0], [0.0, 5.524, 0.0], [0.0, 0.0, 7.999412]], "positions": [[1.2429, 1.5191, -0.199962], [4.0049, 1.2429, 0.199962], [1.5191, 4.2811, -0.199962], [4.2811, 4.0049, 0.199962], [0.276232, 0.0, 1.999853], [2.485768, 2.762, 1.999853], [1.5191, 1.2429, 4.199668], [4.2811, 1.5191, 3.799744], [1.2429, 4.0049, 4.199668], [4.0049, 4.2811, 3.799744], [-0.276232, 0.0, 5.999559], [3.038232, 2.762, 5.999559], [0.0, 0.0, 0.0], [2.762, 2.762, 0.0], [0.0, 0.0, 3.999706], [2.762, 2.762, 3.999706], [2.762, 0.0, 1.999853], [0.0, 2.762, 1.999853], [2.762, 0.0, 5.999559], [0.0, 2.762, 5.999559]]}, "structure_after_relaxing_A": {"symbols": ["O", "O", "O", "O", "O", "O", "O", "O", "O", "O", "O", "O", "Sb", "Sb", "Sb", "Sb", "K", "K", "K", "K"], "cell": [[5.524, 0.0, 0.0], [0.0, 5.524, 0.0], [0.0, -0.00082, 7.974141]], "positions": [[1.308418, 1.452748, 7.970635], [4.070418, 1.308431, 0.003506], [1.453582, 4.214748, 7.970635], [4.215582, 4.070431, 0.003506], [0.004821, -0.000205, 1.993535], [2.757179, 2.761795, 1.993535], [1.453582, 1.308021, 3.990576], [4.215582, 1.453158, 3.983565], [1.308418, 4.070021, 3.990576], [4.070418, 4.215158, 3.983565], [5.519179, -0.000615, 5.980606], [2.766821, 2.761385, 5.980606], [0.0, 0.0, -0.0], [2.762, 2.762, -0.0], [0.0, -0.00041, 3.987071], [2.762, 2.76159, 3.987071], [2.76215, -0.000205, 1.993535], [-0.00015, 2.761795, 1.993535], [2.76185, -0.000615, 5.980606], [0.00015, 2.761385, 5.980606]]}}], "superlattice": {"thicknesses_A": {"KSbO₃": 21.9, "KTaO₃": 26.1}, "atoms_held": [1, 3, 6, 8, 11, 14, 17, 20, 23, 26, 29, 31, 34, 36, 39, 42, 45, 48, 51, 53, 56, 59, 63, 66, 70, 73, 76, 79, 82, 85, 89, 92, 95, 98, 102, 105, 108, 111, 115, 118], "structure_before_relaxing_A": {"symbols": ["O", "O", "O", "O", "O", "O", "O", "O", "O", "O", "O", "O", "O", "O", "O", "O", "O", "O", "O", "O", "O", "O", "O", "O", "O", "O", "O", "O", "O", "O", "O", "O", "O", "Sb", "Sb", "Sb", "Sb", "Sb", "Sb", "Sb", "Sb", "Sb", "Sb", "Sb", "K", "K", "K", "K", "K", "K", "K", "K", "K", "K", "K", "O", "O", "O", "O", "O", "O", "O", "O", "O", "O", "O", "O", "O", "O", "O", "O", "O", "O", "O", "O", "O", "O", "O", "O", "O", "O", "O", "O", "O", "O", "O", "O", "O", "O", "O", "O", "O", "O", "O", "Ta", "Ta", "Ta", "Ta", "Ta", "Ta", "Ta", "Ta", "Ta", "Ta", "Ta", "Ta", "Ta", "K", "K", "K", "K", "K", "K", "K", "K", "K", "K", "K", "K", "K"], "cell": [[5.524, 0.0, 0.0], [0.0, 5.524, 0.0], [0.0, -0.002255, 48.07012]], "positions": [[1.308418, 1.451313, 48.066614], [1.308418, 1.452748, 7.970635], [1.308418, 1.451928, 15.944776], [4.070418, 1.307611, 7.977647], [4.070418, 1.306791, 15.951788], [1.453582, 4.213313, 48.066614], [1.453582, 4.214748, 7.970635], [1.453582, 4.213928, 15.944776], [4.215582, 4.069611, 7.977647], [4.215582, 4.068791, 15.951788], [0.004821, 5.523795, 1.993535], [0.004821, 5.522975, 9.967676], [0.004821, 5.522155, 17.941817], [2.757179, 2.761795, 1.993535], [2.757179, 2.760975, 9.967676], [2.757179, 2.760155, 17.941817], [1.453582, 1.308021, 3.990576], [1.453582, 1.307201, 11.964717], [1.453582, 1.306381, 19.938858], [4.215582, 1.453158, 3.983565], [4.215582, 1.452338, 11.957706], [4.215582, 1.451518, 19.931847], [1.308418, 4.070021, 3.990576], [1.308418, 4.069201, 11.964717], [1.308418, 4.068381, 19.938858], [4.070418, 4.215158, 3.983565], [4.070418, 4.214338, 11.957706], [4.070418, 4.213518, 19.931847], [5.519179, 5.523385, 5.980606], [5.519179, 5.522565, 13.954747], [2.766821, 2.761385, 5.980606], [2.766821, 2.760565, 13.954747], [2.766821, 2.759745, 21.928888], [0.0, 0.0, -0.0], [0.0, 5.52318, 7.974141], [0.0, 5.52236, 15.948282], [2.762, 2.76118, 7.974141], [2.762, 2.76036, 15.948282], [0.0, 5.52359, 3.987071], [0.0, 5.52277, 11.961212], [0.0, 5.52195, 19.935353], [2.762, 2.76159, 3.987071], [2.762, 2.76077, 11.961212], [2.762, 2.75995, 19.935353], [2.76215, 5.523795, 1.993535], [2.76215, 5.522975, 9.967676], [2.76215, 5.522155, 17.941817], [5.52385, 2.761795, 1.993535], [5.52385, 2.760975, 9.967676], [5.52385, 2.760155, 17.941817], [2.76185, 5.523385, 5.980606], [2.76185, 5.522565, 13.954747], [0.00015, 2.761385, 5.980606], [0.00015, 2.760565, 13.954747], [0.00015, 2.759745, 21.928888], [1.378832, 1.380907, 23.938857], [1.378832, 1.380907, 31.982313], [1.378832, 1.380907, 40.025769], [4.140832, 1.376583, 23.940648], [4.140832, 1.376583, 31.984104], [4.140832, 1.376583, 40.02756], [4.140832, 1.378838, 0.000896], [1.383168, 4.142907, 23.938857], [1.383168, 4.142907, 31.982313], [1.383168, 4.142907, 40.025769], [4.145168, 4.138583, 23.940648], [4.145168, 4.138583, 31.984104], [4.145168, 4.138583, 40.02756], [4.145168, 4.140838, 0.000896], [0.00083, 5.521931, 25.950616], [0.00083, 5.521931, 33.994072], [0.00083, 5.521931, 42.037528], [2.76117, 2.759931, 25.950616], [2.76117, 2.759931, 33.994072], [2.76117, 2.759931, 42.037528], [1.378832, 1.380907, 27.962376], [1.378832, 1.380907, 36.005832], [1.378832, 1.380907, 44.049288], [4.140832, 1.376583, 27.960584], [4.140832, 1.376583, 36.00404], [4.140832, 1.376583, 44.047496], [1.383168, 4.142907, 27.962376], [1.383168, 4.142907, 36.005832], [1.383168, 4.142907, 44.049288], [4.145168, 4.138583, 27.960584], [4.145168, 4.138583, 36.00404], [4.145168, 4.138583, 44.047496], [5.52317, 5.521559, 21.928888], [5.52317, 5.521559, 29.972344], [5.52317, 5.521559, 38.0158], [5.52317, 5.521559, 46.059256], [2.76283, 2.759559, 29.972344], [2.76283, 2.759559, 38.0158], [2.76283, 2.759559, 46.059256], [0.0, 5.521745, 23.939752], [0.0, 5.521745, 31.983208], [0.0, 5.521745, 40.026664], [2.762, 2.759745, 23.939752], [2.762, 2.759745, 31.983208], [2.762, 2.759745, 40.026664], [2.762, 2.762, -0.0], [0.0, 5.521745, 27.96148], [0.0, 5.521745, 36.004936], [0.0, 5.521745, 44.048392], [2.762, 2.759745, 27.96148], [2.762, 2.759745, 36.004936], [2.762, 2.759745, 44.048392], [2.761977, 5.521742, 25.950616], [2.761977, 5.521742, 33.994072], [2.761977, 5.521742, 42.037528], [2.3e-05, 2.759742, 25.950616], [2.3e-05, 2.759742, 33.994072], [2.3e-05, 2.759742, 42.037528], [2.762023, 5.521748, 21.928888], [2.762023, 5.521748, 29.972344], [2.762023, 5.521748, 38.0158], [2.762023, 5.521748, 46.059256], [5.523977, 2.759748, 29.972344], [5.523977, 2.759748, 38.0158], [5.523977, 2.759748, 46.059256]]}, "structure_after_relaxing_A": {"symbols": ["O", "O", "O", "O", "O", "O", "O", "O", "O", "O", "O", "O", "O", "O", "O", "O", "O", "O", "O", "O", "O", "O", "O", "O", "O", "O", "O", "O", "O", "O", "O", "O", "O", "Sb", "Sb", "Sb", "Sb", "Sb", "Sb", "Sb", "Sb", "Sb", "Sb", "Sb", "K", "K", "K", "K", "K", "K", "K", "K", "K", "K", "K", "O", "O", "O", "O", "O", "O", "O", "O", "O", "O", "O", "O", "O", "O", "O", "O", "O", "O", "O", "O", "O", "O", "O", "O", "O", "O", "O", "O", "O", "O", "O", "O", "O", "O", "O", "O", "O", "O", "O", "Ta", "Ta", "Ta", "Ta", "Ta", "Ta", "Ta", "Ta", "Ta", "Ta", "Ta", "Ta", "Ta", "K", "K", "K", "K", "K", "K", "K", "K", "K", "K", "K", "K", "K"], "cell": [[5.524, 0.0, 0.0], [0.0, 5.524, 0.0], [0.0, -0.002255, 48.07012]], "positions": [[1.375288, 1.381867, 48.054813], [1.308418, 1.452748, 7.970635], [1.293827, 1.466835, 15.949286], [4.070418, 1.307611, 7.977647], [4.055804, 1.292528, 15.953647], [1.383416, 4.147515, 48.054834], [1.453582, 4.214748, 7.970635], [1.467833, 4.228555, 15.948976], [4.215582, 4.069611, 7.977647], [4.229872, 4.054779, 15.953447], [0.001297, 5.525101, 1.991448], [0.004821, 5.522975, 9.967676], [0.001996, 5.522577, 17.944636], [2.761117, 2.76242, 1.997636], [2.757179, 2.760975, 9.967676], [2.760196, 2.7608, 17.944644], [1.426503, 1.334206, 3.980815], [1.453582, 1.307201, 11.964717], [1.422236, 1.338548, 19.950724], [4.189467, 1.425805, 3.978366], [4.215582, 1.452338, 11.957706], [4.184251, 1.420675, 19.948873], [1.334929, 4.0977, 3.980402], [1.308418, 4.069201, 11.964717], [1.340156, 4.100617, 19.950662], [4.098126, 4.188983, 3.97757], [4.070418, 4.214338, 11.957706], [4.102174, 4.182598, 19.94931], [5.521023, 5.523157, 5.980355], [5.519179, 5.522565, 13.954747], [2.765178, 2.761391, 5.98007], [2.766821, 2.760565, 13.954747], [2.762449, 2.760162, 21.932405], [0.000294, -0.000165, -0.011398], [0.0, 5.52318, 7.974141], [-0.000193, 5.522675, 15.949882], [2.762, 2.76118, 7.974141], [2.762101, 2.760668, 15.949888], [8.3e-05, 5.52379, 3.986304], [0.0, 5.52277, 11.961212], [0.000212, 5.522577, 19.937299], [2.76227, 2.761687, 3.990222], [2.762, 2.76077, 11.961212], [2.762101, 2.760583, 19.937299], [2.762416, 5.524242, 1.995394], [2.76215, 5.522975, 9.967676], [2.762194, 5.522446, 17.955266], [5.524172, 2.762232, 1.99544], [5.52385, 2.760975, 9.967676], [5.523966, 2.760502, 17.955171], [2.761964, 5.523788, 5.974847], [2.76185, 5.522565, 13.954747], [0.000275, 2.761688, 5.974896], [0.00015, 2.760565, 13.954747], [1.3e-05, 2.76017, 21.935516], [1.378601, 1.381474, 23.948028], [1.378832, 1.380907, 31.982313], [1.379268, 1.379914, 40.027002], [4.140594, 1.376666, 23.948612], [4.140832, 1.376583, 31.984104], [4.14215, 1.377491, 40.027793], [4.141834, 1.377088, -0.014046], [1.383413, 4.143485, 23.94797], [1.383168, 4.142907, 31.982313], [1.381724, 4.142652, 40.026934], [4.145405, 4.138668, 23.948629], [4.145168, 4.138583, 31.984104], [4.144496, 4.140274, 40.027711], [4.147697, 4.142835, -0.014407], [0.000367, 5.521907, 25.946203], [0.00083, 5.521931, 33.994072], [0.000317, 5.522147, 42.043699], [2.761578, 2.759919, 25.9462], [2.76117, 2.759931, 33.994072], [2.76162, 2.760331, 42.035473], [1.379828, 1.379979, 27.959192], [1.378832, 1.380907, 36.005832], [1.380514, 1.380809, 44.044739], [4.141809, 1.377643, 27.95845], [4.140832, 1.376583, 36.00404], [4.141683, 1.378896, 44.0442], [1.382126, 4.141962, 27.959198], [1.383168, 4.142907, 36.005832], [1.382537, 4.141906, 44.04518], [4.144131, 4.139679, 27.958446], [4.145168, 4.138583, 36.00404], [4.143515, 4.139969, 44.044609], [5.523375, 5.522225, 21.932406], [5.523371, 5.521809, 29.970419], [5.52317, 5.521559, 38.0158], [5.523621, 5.523109, 46.05582], [2.76273, 2.759809, 29.970401], [2.76283, 2.759559, 38.0158], [2.762545, 2.759963, 46.059218], [-2.4e-05, 5.52206, 23.938926], [0.0, 5.521745, 31.983208], [-5.2e-05, 5.521904, 40.027134], [2.762031, 2.760059, 23.938935], [2.762, 2.759745, 31.983208], [2.762023, 2.759922, 40.028815], [2.7622, 2.761638, -0.005693], [2.1e-05, 5.521844, 27.958627], [0.0, 5.521745, 36.004936], [3.6e-05, 5.522227, 44.050042], [2.762071, 2.759843, 27.95863], [2.762, 2.759745, 36.004936], [2.762065, 2.760222, 44.048942], [2.762169, 5.522025, 25.94782], [2.761977, 5.521742, 33.994072], [2.762124, 5.521994, 42.038338], [0.000143, 2.760025, 25.947782], [2.3e-05, 2.759742, 33.994072], [4.9e-05, 2.759875, 42.038244], [2.761912, 5.522218, 21.935577], [2.7619, 5.521758, 29.97047], [2.762023, 5.521748, 38.0158], [2.761915, 5.522336, 46.052994], [5.523999, 2.759767, 29.970447], [5.523977, 2.759748, 38.0158], [5.524076, 2.760896, 46.052946]]}}, "run_times": ["r²SCAN relaxation of a strained layer in the DFT code, 4 runs (20 atoms): 23 to 76 s each on 16 vCPUs (AMD EPYC).", "r²SCAN bands and permittivity of a strained layer in the DFT code, 2 runs (20 atoms): 67 to 101 s each on 16 vCPUs (AMD EPYC, Intel Xeon).", "r²SCAN, HSE06, dielectric-dependent hybrid and spin–orbit levels of a strained layer in the DFT code, 2 runs (20 atoms): 190 to 241 s each on 16 vCPUs (Intel Xeon).", "r²SCAN relaxation of the superlattice (120 atoms): 301 s on 16 vCPUs (Intel Xeon)."]}